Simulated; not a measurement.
{"formula": "Sr2Pt2Zn", "space_group": "C2/c", "property": "orbital make-up of the electronic states", "method": {"name": "r²SCAN, with Löwdin's projections of the states", "program": "our DFT code", "known_error": "In our tests on 61 crystals, our DFT code and VASP agreed within 0.05 eV on a centre and 1 point on a share nine times in ten, but another choice of orbitals often changes a share by 10 to 60% of itself, and typically moves a centre by 0.1 eV, or by 0.3 for an early metal's d and 0.7 for a metal's p."}, "notes": ["Our DFT code projects the states on free atoms' orbitals, made orthogonal by Löwdin's method, and our own script averages over energy, so counts and shares are approximate.", "A shell's centre is the mean energy of the middle 80% of its filled states, over all its element's atoms, and its marks are the means around their 10% and 90% points. Its count includes its share of the bonds, so a formally empty shell has one too.", "In our tests against measurement (in arXiv:1505.05245 and arXiv:2007.11150), r²SCAN put the d states of Zn and Cd 1.6 to 3.2 eV too high.", "Energies are from the Fermi level, and states are counted down to −12 eV, or −17 for Zn 3d. A shell may have gaps between its marks, so its centre is a mean and needn't be a level. Weight in a distant band can pull a mark far out, and the centre too.", "Densities of states are of both spins, and are converged to about 5%, except beside narrow peaks and in dips. Those at the Fermi level are averaged over about 0.1 eV, so beside a steep edge they take in its tail.", "The empty d shell of Sr is projected on for the shares, and not for the counts.", "The d shell of Sr is wide enough to take in part of the neighbours' states, so its weight at the Fermi level can be too high.", "These states are calculated without spin–orbit coupling, which would split Pt 5d."], "caution": "Some of these results are doubtful; see the notes after them.", "structure": {"cell": {"a": 10.03, "b": 5.901, "c": 8.15, "beta": 102.57}, "sites": [["Sr", "8f", 0.1501, 0.1358, 0.1483], ["Pt", "8f", 0.1312, 0.3647, 0.5073], ["Zn", "4e", 0, 0.6025, 0.25]], "relaxed_in": "r²SCAN", "starting_structure": "a calculated one, made by putting other elements into a structure from the Materials Project or the Crystallography Open Database and relaxing it with the learned potential PET-OMat"}, "values": {"filled_shells": {"Pt 5d": {"electrons_per_atom": 9.4, "centre_eV": -3.04, "lower_mark_eV": -4.2, "upper_mark_eV": -1.9}, "Zn 3d": {"electrons_per_atom": 10.0, "centre_eV": -7.24, "lower_mark_eV": -7.4, "upper_mark_eV": -7.0}}, "states_at_the_fermi_level_per_eV_per_atom": 0.34, "mean_states_per_eV_per_atom_in_ranges_from_the_fermi_level": {"−1.5 to 0 eV": 0.34, "−0.3 to 0 eV": 0.35, "0 to 0.3 eV": 0.37, "0 to 1.5 eV": 0.52}, "shares_at_the_fermi_level_percent": {"Sr 4d": 38, "Pt 5d": 17, "the rest": 45}, "states_at_the_fermi_level_per_eV_per_atom_of_its_element": {"Sr 4d": 0.32, "Pt 5d": 0.14, "Zn 3d": 0.008}}, "ground_state": {"method": "r²SCAN", "program": "our DFT code", "energy_above_hull_meV_per_atom": 0, "magnetic_order": "none"}, "notes_on_the_results": {"notes": ["Within 1.5 eV of the Fermi level the density of states, per eV and atom and averaged over about 0.1 eV, is highest (0.83) at +1.25 eV. Within 1.5 eV of the Fermi level it is lowest (0.26) at −1.30 eV.", "The rest of the states lies in shells that aren't named, such as most elements' outer s, or in no orbital, as between the atoms. At the Fermi level it is so large that the named shells are a poor description. Most metals' empty p shells aren't projected on, so their neighbours' counts and shares take in part of that weight."]}, "run_times": {"this_property": ["Our DFT code, r²SCAN single point with density of states, 2 runs (10 atoms, 245 k-points, 1,521-point k-mesh for the density of states): 44 to 51 s each on 16 vCPUs (AMD EPYC).", "Of these, the runs added for the analysis of the shells (methods run: r²SCAN) used 12 vCPU-minutes.", "Of these, the runs added for the analysis of the Fermi level (methods run: r²SCAN) used 14 vCPU-minutes.", "A calculation may also rest on runs that weren't added for it."]}}